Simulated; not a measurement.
{"formula": "C4H5NO3", "space_group": "P2_12_12_1", "property": "Bader charges", "method": {"name": "r²SCAN+rVV10, with Bader's analysis of the density", "program": "our DFT code", "known_error": "In our tests on over 100 crystals, our DFT code's and VASP's mean charges of an element differed by 0.01 e in the median, and by about 0.3 e at most, in perchlorates, where our DFT code's match a calculation with all the electrons."}, "notes": ["Sites are numbered by element in the order of the structure's list, and are given only where an element's atoms differ by 0.05 e or more.", "A Bader charge is not an oxidation state: in a salt it's usually smaller, and in an alloy it also counts how the atoms share the space.", "Our own script averages the atoms' charges, and gives any maximum of the density on a bond between two like atoms of a non-metal or metalloid to those atoms.", "The remaining notes are on the crystal's structure and ground state.", "In a crystal of molecules, the gap in r²SCAN+rVV10 was typically 35 to 45% narrower than by G₀W₀ in our tests."], "structure": {"cell": {"a": 5.36, "b": 6.984, "c": 12.285}, "sites": [["C", "4a", 0.0384, 0.1011, 0.2059], ["C", "4a", 0.1433, 0.5761, 0.4731], ["C", "4a", 0.176, 0.9593, 0.1363], ["C", "4a", 0.1831, 0.6663, 0.3636], ["H", "4a", 0.0171, 0.7766, 0.9205], ["H", "4a", 0.0169, 0.5362, 0.217], ["H", "4a", 0.1684, 0.2174, 0.2242], ["H", "4a", 0.1404, 0.3847, 0.8306], ["H", "4a", 0.1972, 0.8208, 0.3734], ["O", "4a", 0.1581, 0.8521, 0.9532], ["O", "4a", 0.1384, 0.1346, 0.6598], ["O", "4a", 0.2404, 0.4053, 0.0568], ["N", "4a", 0.0609, 0.9541, 0.0373]], "relaxed_in": "r²SCAN+rVV10", "starting_structure": "a measured one from the Crystallography Open Database"}, "values": {"mean_charges_e": {"C": 0.74, "H": 0.21, "O": -1.07, "N": -0.76}, "charges_of_unlike_sites_e": {"C1": -0.01, "C2": 1.48, "C3": 1.48, "C4": 0.0, "H1": 0.66, "H2": 0.1, "H3": 0.08, "H4": 0.1, "H5": 0.09, "O1": -0.75, "O2": -1.24, "O3": -1.23}, "mean_basin_volumes_Å3": {"C": 7.0, "H": 5.0, "O": 17.2, "N": 10.1}}, "ground_state": {"method": "r²SCAN+rVV10", "program": "our DFT code", "energy_above_hull_meV_per_atom": 297, "magnetic_order": "none"}, "notes_on_the_results": {"notes": ["The remaining notes are on the crystal's structure and ground state.", "Its volume ends 6% smaller than in the measured structure from which it began. The calculation leaves out thermal and zero-point expansion.", "Another structure of this formula, a measured one (COD 2015322) in space group P2_1/c, made of separate C₄H₅O₃N molecules whose atoms are bonded differently, lies 80 meV per atom below the crystal."]}, "run_times": {"this_property": ["Our DFT code, r²SCAN+rVV10 single point with Bader charges (52 atoms, 80 k-points): 28 s on 16 vCPUs (Intel Xeon)."]}}